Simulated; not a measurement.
{"formula": "Ba5Ru2O9(O2)", "space_group": "C2/c", "property": "electric field gradients and quadrupole couplings", "method": {"name": "r²SCAN", "program": "dft", "known_error": "In our tests on 74 crystals, none a known magnet or with a U, 83 quadrupole couplings lay typically 10% from the measured ones, but small ones can be far off, and in four salts with nearly degenerate d orbitals Fe's Mössbauer splittings were mostly 1.6 to 3 times too large."}, "notes": ["The gradients are for atoms at rest. Vzz is the tensor's principal value of largest size. A coupling is the size of eQVzz/h, for the isotope's tabulated quadrupole moment Q (Stone, IAEA, INDC(NDS)-0833, 2021). A site's number counts its element's sites in the structure's order.", "The gradients are those of the magnetic state, whose order, uneven filling of the orbitals or slight distortion can give a site a gradient or an asymmetry that the structure's symmetry forbids. Where it makes a site's atoms differ, the largest is given. An NQR line leaves out the hyperfine field of that order, which would split it.", "The remaining notes are on the crystal's structure and ground state.", "r²SCAN can choose the wrong magnetic order, or give one to a crystal that really has none."], "caution": "The crystal's structure or ground state is in some doubt; see the notes after the results.", "structure": {"cell": {"a": 5.982, "b": 10.311, "c": 18.093, "beta": 91}, "sites": [["Ba", "4e", 0, 0.1645, 0.25], ["Ba", "8f", -0.001, 0.4995, 0.3613], ["Ba", "8f", 0.0061, 0.165, 0.4833], ["Ru", "8f", 0.0051, 0.1677, 0.6739], ["O", "4e", 0, 0.6837, 0.25], ["O", "8f", 0.0091, 0.011, 0.6206], ["O", "8f", 0.1073, 0.4637, 0.5001], ["O", "8f", 0.2209, 0.2435, 0.8872], ["O", "8f", 0.2214, 0.0955, 0.7526], ["O", "8f", 0.2413, 0.2445, 0.6219]], "relaxed_in": "r²SCAN", "starting_structure": "a calculated one from the Alexandria database"}, "values": {"sites": {"Ba1": {"Vzz_1e21_V_per_m2": 3.53, "asymmetry": 0.55, "isotope": "137Ba", "quadrupole_coupling_size_MHz": 20.1, "highest_NQR_line_MHz": 10.6}, "Ba2": {"Vzz_1e21_V_per_m2": -11.2, "asymmetry": 0.39, "isotope": "137Ba", "quadrupole_coupling_size_MHz": 64.2, "highest_NQR_line_MHz": 32.9}, "Ba3": {"Vzz_1e21_V_per_m2": -18.1, "asymmetry": 0.33, "isotope": "137Ba", "quadrupole_coupling_size_MHz": 103, "highest_NQR_line_MHz": 52.6}, "Ru": {"Vzz_1e21_V_per_m2": -1.45, "asymmetry": 0.43, "isotope": "101Ru", "quadrupole_coupling_size_MHz": 16.1, "highest_NQR_line_MHz": 4.67}, "O1": {"Vzz_1e21_V_per_m2": -5.2, "asymmetry": 0.09, "Vzz_axis": "along a", "isotope": "17O", "quadrupole_coupling_size_MHz": 3.22, "highest_NQR_line_MHz": 0.964}, "O2": {"Vzz_1e21_V_per_m2": 5.97, "asymmetry": 0.04, "Vzz_axis": "towards a neighbouring Ru", "isotope": "17O", "quadrupole_coupling_size_MHz": 3.69, "highest_NQR_line_MHz": 1.11}, "O3": {"Vzz_1e21_V_per_m2": 29.5, "asymmetry": 0.03, "Vzz_axis": "towards a neighbouring O", "isotope": "17O", "quadrupole_coupling_size_MHz": 18.3, "highest_NQR_line_MHz": 5.48}, "O4": {"Vzz_1e21_V_per_m2": 5.7, "asymmetry": 0.08, "Vzz_axis": "towards a neighbouring Ru", "isotope": "17O", "quadrupole_coupling_size_MHz": 3.53, "highest_NQR_line_MHz": 1.06}, "O5": {"Vzz_1e21_V_per_m2": -5.36, "asymmetry": 0.05, "Vzz_axis": "at 89° to its shortest bond (to Ru)", "isotope": "17O", "quadrupole_coupling_size_MHz": 3.32, "highest_NQR_line_MHz": 0.995}, "O6": {"Vzz_1e21_V_per_m2": 5.89, "asymmetry": 0.05, "Vzz_axis": "towards a neighbouring Ru", "isotope": "17O", "quadrupole_coupling_size_MHz": 3.64, "highest_NQR_line_MHz": 1.09}}}, "ground_state": {"method": "r²SCAN", "program": "dft", "energy_above_hull_meV_per_atom": 0, "magnetic_order": "antiferromagnetic"}, "notes_on_the_results": {"notes": ["By Löwdin's projections, O2's p orbital along the axis of Vzz holds 1.52 electrons, and the two across it 1.68 each on average; O3's p orbital along the axis of Vzz holds 1.04 electrons, and the two across it 1.80 each on average; O6's p orbital along the axis of Vzz holds 1.52 electrons, and the two across it 1.68 each on average. These counts move charge from anions to cations, so they compare only between sites with like neighbours, and to about 0.03 electron. In our tests such counts followed large changes of a gradient, but not always those of about 10%.", "The remaining notes are on the crystal's structure and ground state.", "Against the structure on which the magnetic orders were first compared, the lowest one's relaxation strains the crystal by up to 1.6% and shifts atoms by up to 0.11 Å.", "Without a U, the gap in r²SCAN of a compound with moments on an open d shell can be several times too narrow.", "The ground state leaves out spin–orbit coupling, which is strong on Ru, and can change or remove the moments, and with them the order and any gap."]}, "run_times": {"this_property": ["r²SCAN single point with electric field gradients (72 atoms, 32 k-points, spin-polarised): 2.9 min on 16 vCPUs (AMD EPYC).", "r²SCAN single point (72 atoms, 32 k-points, spin-polarised): 5.1 min on 16 vCPUs (AMD EPYC).", "Together these used 2.1 vCPU-hours."]}}